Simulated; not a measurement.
{"formula": "Sc6Rh7Ga16", "space_group": "Fm-3m", "property": "orbital make-up of the electronic states", "method": {"name": "r²SCAN, with Löwdin's projections of the states", "program": "our DFT code", "known_error": "In our tests on 61 crystals, our DFT code and VASP agreed within 0.05 eV on a centre and 1 point on a share nine times in ten, but another choice of orbitals often changes a share by 10 to 60% of itself, and typically moves a centre by 0.1 eV, or by 0.3 for an early metal's d and 0.7 for a metal's p."}, "notes": ["Our DFT code projects the states on free atoms' orbitals, made orthogonal by Löwdin's method, and our own script averages over energy, so counts and shares are approximate.", "A shell's centre is the mean energy of the middle 80% of its filled states, over all its element's atoms, and its marks are the means around their 10% and 90% points. Its count includes its share of the bonds, so a formally empty shell has one too.", "Energies are from the Fermi level, and states are counted down to −12 eV, or −17 for Sc 3d, Ga 4s and Ga 4p. A shell may have gaps between its marks, so its centre is a mean and needn't be a level. Weight in a distant band can pull a mark far out, and the centre too.", "Densities of states are of both spins, and are converged to about 5%, except beside narrow peaks and in dips. Those at the Fermi level are averaged over about 0.1 eV, so beside a steep edge they take in its tail.", "The rest of the states lies in shells that aren't named, such as most elements' outer s, or in no orbital, as between the atoms. Most metals' empty p shells aren't projected on, so their neighbours' counts and shares take in part of that weight.", "The d shell of Sc is wide enough to take in part of the neighbours' states, so its weight in the filled states and at the Fermi level can be too high."], "values": {"filled_shells": {"Sc 3d": {"electrons_per_atom": 1.9, "centre_eV": -2.13, "lower_mark_eV": -6.3, "upper_mark_eV": -0.4}, "Rh 4d": {"electrons_per_atom": 8.4, "centre_eV": -3.06, "lower_mark_eV": -5.2, "upper_mark_eV": -1.4}, "Ga 4s": {"electrons_per_atom": 1.1, "centre_eV": -7.21, "lower_mark_eV": -10.0, "upper_mark_eV": -2.7}, "Ga 4p": {"electrons_per_atom": 2.2, "centre_eV": -3.84, "lower_mark_eV": -8.3, "upper_mark_eV": -0.9}}, "states_at_the_fermi_level_per_eV_per_atom": 0.54, "mean_states_per_eV_per_atom_in_ranges_from_the_fermi_level": {"−1.5 to 0 eV": 0.47, "−0.3 to 0 eV": 0.35, "0 to 0.3 eV": 0.7, "0 to 1.5 eV": 0.51}, "shares_at_the_fermi_level_percent": {"Sc 3d": 42, "Ga 4p": 26, "Rh 4d": 23, "Ga 4s": 5, "the rest": 3}, "states_at_the_fermi_level_per_eV_per_atom_of_its_element": {"Sc 3d": 1.11, "Rh 4d": 0.51, "Ga 4s": 0.05, "Ga 4p": 0.26}}, "structure": {"cell": {"a": 12.322}, "sites": [["Sc", "24e", 0.2846, 0, 0], ["Rh", "4a", 0, 0, 0], ["Rh", "24d", 0, 0.25, 0.25], ["Ga", "32f", 0.1236, 0.1236, 0.1236], ["Ga", "32f", 0.3429, 0.3429, 0.3429]], "relaxed_in": "r²SCAN", "starting_structure": "a calculated one from the Materials Project"}, "ground_state": {"method": "r²SCAN", "program": "our DFT code", "energy_above_hull_meV_per_atom": 57, "magnetic_order": "none"}, "notes_on_the_results": {"notes": ["Within 1.5 eV of the Fermi level the density of states, per eV and atom and averaged over about 0.1 eV, is highest (0.91) at the upper end of that range. Within 1.5 eV of the Fermi level it is lowest (0.16) at −0.35 eV."]}, "run_times": {"this_property": ["Our DFT code, r²SCAN single point with density of states (29 atoms, 5×5×5 k-mesh, 9×9×9 k-mesh for the density of states): 40 s on 16 vCPUs (AMD EPYC)."]}}